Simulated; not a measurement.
{"formula": "Cs3CaMg2Cl9", "space_group": "P-3m1", "property": "refractive index and optical absorption", "method": {"name": "r²SCAN+rVV10 by independent particles, moved to HSE06's gap, without excitons, local fields, phonons or spin–orbit coupling", "program": "dft", "known_error": "In our tests on 54 crystals with direct gaps over 1.2 eV, it missed the refractive index measured below the gap by 3% on average, while Abbe numbers were about a quarter too high, and absorption near the edge was often only half the measured."}, "notes": ["The onsets rest on HSE06's gap, which is too narrow in such halides, and leave out excitons, which lower a real edge and so take back part of that error. In our tests on five, that gap lay from 1.5 eV under the measured edge of absorption to 0.3 above it.", "The remaining notes are on the crystal's structure and ground state.", "The gap of a halide in r²SCAN+rVV10 is typically 25 to 35% too narrow, by our tests."], "values": {"refractive_index_at_long_wavelengths": 1.71, "electronic_permittivity": 2.93, "refractive_index_at_589_nm": 1.73, "birefringence_at_long_wavelengths": 0.0, "birefringence_at_589_nm": 0.0, "abbe_number": 49, "onset_of_direct_absorption_at_1_per_μm_eV": 6.66, "onset_above_band_gap_eV": 0.28, "onset_of_direct_absorption_at_10_per_μm_eV": 7.24, "direct_absorption_at_589_nm_per_μm": 0, "efficiency_of_an_ideal_solar_cell_0.5_μm_thick_by_direct_absorption_percent": 0.0}, "structure": {"cell": {"a": 7.268, "c": 8.917}, "sites": [["Cs", "1a", 0, 0, 0], ["Cs", "2d", "1/3", "2/3", 0.3321], ["Ca", "1b", 0, 0, 0.5], ["Mg", "2d", "1/3", "2/3", 0.8411], ["Cl", "3e", 0.5, 0, 0], ["Cl", "6i", 0.1732, 0.8268, 0.6764]], "relaxed_in": "r²SCAN+rVV10", "starting_structure": "a calculated one from the Alexandria database"}, "ground_state": {"method": "r²SCAN+rVV10", "program": "dft", "energy_above_hull_meV_per_atom": 6, "magnetic_order": "none"}, "notes_on_the_results": {"notes": ["Every transition is moved up by 0.61 eV, which makes the least direct gap 6.51 eV, as in HSE06. The band gap in HSE06 is 6.38 eV, and without phonons nothing is absorbed between the two.", "The transition across r²SCAN+rVV10's least direct gap, at Γ, is forbidden or nearly so: its Kane energy 2|p|²/m is under 0.01 eV. The first transition at that point whose mean Kane energy is 1 eV or more lies 0.13 eV higher.", "Up to 14 eV, the mean ε₂, smoothed by 0.1 eV, has peaks of 2.9 at 7.9 eV, 4.9 at 9.4 eV and 3.7 at 12.0 eV."]}, "run_times": {"this_property": ["HSE06 single point with band energies (15 atoms, 18 k-points, bands at 2 k-points): 36 s on 16 vCPUs (Intel Xeon).", "r²SCAN+rVV10 single point with independent-particle optics (15 atoms, 4×4×4 k-mesh, 144 bands, k·p interpolation between the k-points): 96 s on 4 vCPUs (Intel Xeon).", "r²SCAN+rVV10 single point with independent-particle optics (15 atoms, 4×4×4 k-mesh, 1 k-point for the optics, 51 empty bands): 27 s on 4 vCPUs (Intel Xeon).", "Together these used 18 vCPU-minutes."]}}